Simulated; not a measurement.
{"formula": "BaFe(AsO4)2", "space_group": "C2", "property": "magnetic ground state among collinear orders", "method": {"name": "r²SCAN+U (U = 2.5 eV on Fe)", "program": "dft", "known_error": "On oxides and halides with a U in our tests, it told rightly whether a magnet has a net moment or is an antiferromagnet in 158 of 184, missed measured ordered moments by 0.3 μB on average, and gave an order to 10 of 11 that really have none. Its competing phases and elements may have used any of our builds. Put on one zero, their energies agreed within 0.13 meV per atom in nine of ten, but about one magnetic run in fifty ended in another state."}, "notes": ["The moments are spins alone, and a site's is that within a sphere whose radius is about 0.4 of its atom's shortest bond.", "A label such as O3 counts that element's sites, in the structure's order.", "In our tests on oxides, the gap in r²SCAN with a U missed measured ones by 0.5 eV on average, and was about as often too wide as too narrow."], "caution": "Some of these results are doubtful; see the notes after them.", "structure": {"cell": {"a": 8.504, "b": 5.015, "c": 8.554, "beta": 112.13}, "sites": [["Ba", "2a", 0, 0, 0], ["Fe", "2b", 0, 0.5409, 0.5], ["As", "4c", 0.2486, 0.512, 0.2814], ["O", "4c", 0.0635, 0.1911, 0.6358], ["O", "4c", 0.0888, 0.6532, 0.3218], ["O", "4c", 0.2019, 0.5392, 0.074], ["O", "4c", 0.2197, 0.6901, 0.6601]], "relaxed_in": "r²SCAN+U (U = 2.5 eV on Fe)", "starting_structure": "a calculated one from the Alexandria database"}, "values": {"magnetic_order": "ferromagnetic", "kind_of_order_is_decided_in_this_method": false, "net_moment_μB_per_formula_unit": 6.0, "magnetisation_T": 0.41, "site_moments_μB": {"Fe": 4.02, "O3": 0.09, "O2": 0.08, "O4": 0.09, "O1": 0.44}, "list_of_orders_from_another_structure_or_filling": [{"order": "parallel spins", "energy_meV_per_magnetic_atom": 0}, {"order": "spins opposed in none of the Fe–Fe pairs at 4.94 Å and all at 8.37 Å", "energy_meV_per_magnetic_atom": 0.2}, {"order": "spins opposed in half of the Fe–Fe pairs at 4.94 Å and half at 8.37 Å", "energy_meV_per_magnetic_atom": 1.8}, {"order": "spins opposed in all of the Fe–Fe pairs at 4.94 Å and none at 8.37 Å", "energy_meV_per_magnetic_atom": 3.5}]}, "ground_state": {"method": "r²SCAN+U", "program": "dft", "energy_above_hull_meV_per_atom": 141}, "notes_on_the_results": {"notes": ["By their coarse meshes of k-points, the list's energies can be several meV off.", "The runs in the list of orders had another structure, spin state or filling of the orbitals than the ground state, so their energies don't measure the coupling of its spins.", "The crystal's relaxation began in space group R32 with 12 atoms in the primitive cell, and didn't keep that symmetry.", "The magnetic order is undecided, since the lowest states are too close to rank with confidence. One of them has opposed spins and no net moment, and the values are for another.", "This is the lowest state found from 13 collinear starts. The list's distances and energies, per Fe, are from rougher runs with fewer k-points, on one structure close to the final one. With the two compared states relaxed and with the full k-points, the best other state lies 0.2 meV per Fe higher. In the rougher runs, an opposed order at +1.8 meV per Fe has a gap in r²SCAN+U that is 0.08 eV wider than parallel spins'. The list leaves out further states, from +3.9 up.", "The starting structure's symmetry leaves electrons in a partly filled degenerate level, so strains that split it were tried too, and led to this state.", "Parallel spins gain 222 meV per Fe on leaving the crystal's symmetry, under which the electrons share a degenerate level's orbitals equally. That comes from filling some of those orbitals rather than others, together with the distortion, and mostly from the filling if the atoms hardly move."]}}